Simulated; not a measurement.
{"formula": "CsWH2F8", "space_group": "P-1", "property": "electric field gradients and quadrupole couplings", "method": {"name": "r²SCAN+U (U = 3 eV on W)", "program": "dft", "known_error": "In our tests on 74 crystals, none a known magnet or with a U, 83 quadrupole couplings lay typically 10% from the measured ones, but small ones can be far off, and in four salts with nearly degenerate d orbitals Fe's Mössbauer splittings were mostly 1.6 to 3 times too large."}, "notes": ["The gradients are for atoms at rest. Vzz is the tensor's principal value of largest size. A coupling is the size of eQVzz/h, for the isotope's tabulated quadrupole moment Q (Stone, IAEA, INDC(NDS)-0833, 2021). A site's number counts its element's sites in the structure's order.", "Spin–orbit coupling is left out, which can move the gradients at and beside W. In our tests it moved some heavy elements' by next to nothing, and Bi's in Bi₂Se₃ by over half.", "We haven't compared a gradient at W with measurement, so the known error doesn't cover it.", "The gradients are those of the magnetic state, whose order, uneven filling of the orbitals or slight distortion can give a site a gradient or an asymmetry that the structure's symmetry forbids. Where it makes a site's atoms differ, the largest is given. An NQR line leaves out the hyperfine field of that order, which would split it.", "Our tests had no ²H.", "The remaining notes are on the crystal's structure and ground state.", "The gap in r²SCAN+U may be too narrow, but a U on Mo or W can also open a gap in a crystal that is really a metal.", "The magnetic orders were compared without spin–orbit coupling, which is strong on W, and can change which is lowest.", "r²SCAN+U can choose the wrong magnetic order, or give one to a crystal that really has none.", "A U can give moments to a compound with one d electron that really has none, as it does the metal SrVO₃, and VO₂, whose ions really pair."], "caution": "Some of these results are doubtful; see the notes after them.", "structure": {"cell": {"a": 5.007, "b": 5.164, "c": 8.423, "alpha": 83.36, "beta": 89.9, "gamma": 67.45}, "sites": [["Cs", "1a", 0, 0, 0], ["W", "1b", 0, 0, 0.5], ["H", "2i", 0.4435, 0.3297, 0.2192], ["F", "2i", 0.2278, 0.7865, 0.3406], ["F", "2i", 0.2115, 0.2257, 0.4825], ["F", "2i", 0.2584, 0.7607, 0.6776], ["F", "2i", 0.3274, 0.3461, 0.1263]], "relaxed_in": "r²SCAN+U (U = 3 eV on W)", "starting_structure": "a calculated one from the Alexandria database"}, "values": {"sites": {"Cs": {"Vzz_1e21_V_per_m2": 7.87, "asymmetry": 0.97, "Vzz_axis": "at 85° to its shortest bond (to F)", "isotope": "133Cs", "quadrupole_coupling_size_MHz": 0.653, "highest_NQR_line_MHz": 0.126}, "W": {"Vzz_1e21_V_per_m2": -18.4, "asymmetry": 0.54}, "H": {"Vzz_1e21_V_per_m2": 3.59, "asymmetry": 0.01, "isotope": "2H", "quadrupole_coupling_size_MHz": 0.248, "highest_NQR_line_MHz": 0.186}, "F1": {"Vzz_1e21_V_per_m2": 8.39, "asymmetry": 0.67}, "F2": {"Vzz_1e21_V_per_m2": 4.31, "asymmetry": 0.26}, "F3": {"Vzz_1e21_V_per_m2": 10.4, "asymmetry": 0.55}, "F4": {"Vzz_1e21_V_per_m2": 21.7, "asymmetry": 0.02}}}, "ground_state": {"method": "r²SCAN+U", "program": "dft", "energy_above_hull_meV_per_atom": 29, "magnetic_order": "ferromagnetic", "kind_of_order_is_decided_in_this_method": false}, "notes_on_the_results": {"notes": ["Where the asymmetry is near 1, Vzz's sign and axis say little.", "The remaining notes are on the crystal's structure and ground state.", "The magnetic order is undecided, since the lowest states are too close to rank with confidence.", "The gap depends on the order: in r²SCAN+U and on the same k-points, another state, with opposed spins and no net moment, has a gap that is 0.12 eV wider.", "The electrons with a U may settle in several states, and this is the lowest that a search found in this cell."]}, "run_times": {"this_property": ["r²SCAN+U single point with electric field gradients (12 atoms, 224 k-points, spin-polarised): 33 s on 16 vCPUs (Intel Xeon)."]}}